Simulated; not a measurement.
{"formula": "ZnInGa", "space_group": "C2/m", "property": "electric field gradients and quadrupole couplings", "method": {"name": "r²SCAN", "program": "dft", "known_error": "In our tests on 74 crystals, 83 quadrupole couplings of various elements lay typically 10% from the measured ones, and within 25% four times in five, though small ones can be far off."}, "notes": ["The gradients are for atoms at rest. Vzz is the tensor's principal value of largest size. A coupling is the size of eQVzz/h, for the isotope's tabulated quadrupole moment Q (Stone, IAEA, INDC(NDS)-0833, 2021).", "Spin–orbit coupling is left out, which can move the gradients at and beside In. In our tests it moved some heavy elements' by next to nothing, and Bi's in Bi₂Se₃ by over half."], "caution": "Some of these results are doubtful; see the notes after them.", "values": {"sites": {"Zn": {"Vzz_1e21_V_per_m2": -1.78, "asymmetry": 0.04, "isotope": "67Zn", "quadrupole_coupling_size_MHz": 5.26, "highest_NQR_line_MHz": 1.58}, "In": {"Vzz_1e21_V_per_m2": 9.09, "asymmetry": 0.93, "isotope": "115In", "quadrupole_coupling_size_MHz": 170, "highest_NQR_line_MHz": 26.2}, "Ga": {"Vzz_1e21_V_per_m2": -0.94, "asymmetry": 0.77, "Vzz_axis": "at 82° to its shortest bond (to Zn)", "isotope": "69Ga", "quadrupole_coupling_size_MHz": 3.89, "highest_NQR_line_MHz": 2.13}}}, "structure": {"cell": {"a": 9.364, "b": 4.148, "c": 7.49, "beta": 124.96}, "sites": [["Zn", "4i", 0.1502, 0, 0.1886], ["In", "4i", 0.4241, 0, 0.1541], ["Ga", "4i", 0.1645, 0, 0.5539]], "relaxed_in": "r²SCAN", "starting_structure": "a calculated one from the Alexandria database"}, "ground_state": {"method": "r²SCAN", "program": "dft", "energy_above_hull_meV_per_atom": 62, "magnetic_order": "none"}, "notes_on_the_results": {"notes": ["By Löwdin's projections, Ga's p orbital along the axis of Vzz holds 0.73 electrons, and the two across it 0.74 each on average. These counts move charge from anions to cations, so they compare only between sites with like neighbours, and to about 0.03 electron. In our tests an imbalance of under 0.2 electron followed the gradient poorly.", "At Zn and In, a coarser mesh of k-points may change the gradient by up to a quarter, or by 0.04 × 10²¹ V/m² where it is small.", "Where the asymmetry is near 1, Vzz's sign and axis say little."]}, "run_times": {"this_property": ["r²SCAN single point with electric field gradients, 2 runs (6 atoms): 17 s (1,728 k-points) and 31 s (3,600 k-points) on 16 vCPUs (AMD EPYC).", "r²SCAN single point (6 atoms, 768 k-points): 31 s on 4 vCPUs (AMD EPYC).", "Together these used 15 vCPU-minutes."]}}